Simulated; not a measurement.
{"material": "amorphous Zr₇₃La₂₇ oxide", "family": "amorphous high-κ oxides", "design": {"base": "Zr", "second": "La", "second_percent": 27, "third": null, "third_percent": 0, "fourth": null, "fourth_percent": 0, "nitrogen": 0}, "nominal_atomic_percent": {"La": 9.42, "O": 65.1, "Zr": 25.48}, "method": "One cell of this glass, which learned potentials quenched from the melt and DFT then relaxed. One cell's values scatter about the glass's. Springs kept the hot anions from pairing. So fast a quench leaves more disorder than a real glass has, and the composition may really crystallise or unmix. VASP then calculated the cells in r²SCAN+rVV10 at one k-point, without spin. A cell counts as relaxed if no force is over 0.15 eV/Å. A learned potential proposes how the ions follow a strain or a field, and directions in which it slides are pinned. That can leave one cell's modulus a fifth too high. The moduli are Voigt's averages, an upper bound. Neighbours are counted within 1.32 times the cation's usual distance to its three nearest anions, and their means are over the cations. The mean bond length averages each kind of bond's median. The formation energy is from the elements' crystals and molecules, whose runs had their own cutoff and k-meshes, with no correction. The electrons' responses are plain r²SCAN's. The spectrum is of independent electrons on a finer mesh, with the empty bands raised by HSE06's shift. Tauc's line is fitted where α is 30,000 to 200,000 per cm, and no gap is given where it ends well below the cells' lowest transitions. The index is at 633 nm, from ε∞ in a finite field, with that spectrum's dispersion.", "check_against_measurements": {"summary": "Against measurements on dense films and bulk glasses of oxides and oxynitrides, this method's mean error, and its root-mean-square error in a change, were: density 1% low and 5% (45 cases); Young's modulus 18% low and 21% (29 cases); index 1% high and 3% (34 cases); dielectric constant κ 3% low and 37% (76 cases); Tauc gap 13% low and 23% (31 cases, and 1 with no value). Over amorphous materials of all sorts, they were 1% high and 2% for 50 bond lengths, and 1% high and 13% for 53 coordination numbers. No formation energy or thermal conductivity was compared.", "properties": {"density": {"bar": "met", "least_change_taken_as_resolved": "12%"}, "Young's modulus": {"bar": "missed, with an error in a change of 21% (23% among films), against a bar of 11% and 64% for predicting no change", "least_change_taken_as_resolved": "26%"}, "refractive index": {"bar": "missed, with an error in a change of 4.1% among films, against a bar of 3.5% and 19% for predicting no change", "least_change_taken_as_resolved": "7%"}, "dielectric constant κ": {"bar": "missed, with an error in a change of 37% (45% among films), against a bar of 15% and 90% for predicting no change", "least_change_taken_as_resolved": "57%"}, "Tauc gap": {"bar": "missed, with an error in a change of 23%, against a bar of 9% and 39% for predicting no change", "least_change_taken_as_resolved": "26%"}, "mean bond length": {"bar": "missed, with an error in a change of 2.7% among films, against a bar of 2% and 22% for predicting no change", "least_change_taken_as_resolved": "4%"}, "mean coordination number": {"bar": "missed, with an error in a change of 13% (15% among films), against a bar of 10% and 69% for predicting no change", "least_change_taken_as_resolved": "17%"}}}, "known_limit": "In the comparison with measurements, five of nine films with much La or Zr had a calculated κ of 1.6 to 1.8 times the measured one, though two of LaLuO₃ had a third too little. So a rise in κ that comes from adding either may not be real.", "atoms_in_the_cell": {"La": 8, "O": 64, "Zr": 26}, "density_g_per_cm3": 5.694, "youngs_modulus_gpa": 120.607, "mean_coordination": 6.559, "mean_bond_length_angstrom": 2.235, "formation_energy_ev_per_atom": -3.686, "static_dielectric_constant": 22.489, "refractive_index": 2.152, "tauc_gap_ev": 5.116, "bulk_modulus_gpa": 102.842, "shear_modulus_gpa": 46.226, "electronic_dielectric_constant": 4.477, "hse06_gap_between_levels_at_gamma_ev": 4.844, "failures": [], "structure_from_the_learned_potential": {"cubic_cell_side_angstrom": 10.956, "positions_angstrom": {"La": [[7.857, 0.652, 6.111], [6.463, 9.607, 10.096], [8.907, 7.163, 0.924], [5.874, 1.899, 3.181], [4.691, 2.163, 10.88], [10.019, 7.495, 4.776], [10.411, 6.782, 8.47], [4.662, 0.998, 7.53]], "O": [[3.143, 2.839, 6.303], [3.169, 10.891, 5.978], [1.544, 5.961, 3.714], [8.16, 9.779, 7.832], [5.904, 3.499, 1.51], [5.761, 7.884, 8.265], [3.736, 5.106, 4.689], [5.664, 8.907, 3.314], [0.671, 6.617, 6.328], [2.677, 0.764, 0.195], [6.979, 1.56, 8.091], [4.773, 5.907, 9.499], [2.186, 9.33, 1.297], [2.384, 6.546, 1.251], [9.989, 1.275, 7.812], [1.098, 3.89, 1.862], [0.842, 0.793, 5.631], [0.084, 0.405, 10.808], [7.823, 7.296, 3.193], [8.692, 4.832, 8.278], [3.602, 2.831, 3.266], [6.925, 3.742, 9.868], [10.933, 8.865, 9.947], [6.767, 5.935, 0.358], [0.671, 9.387, 4.467], [9.785, 1.936, 4.463], [8.321, 9.166, 5.113], [3.058, 8.418, 6.57], [7.254, 0.314, 3.948], [1.435, 3.253, 10.165], [5.892, 10.12, 6.3], [3.316, 5.364, 7.137], [2.916, 8.438, 9.434], [10.42, 1.83, 2.034], [4.161, 0.138, 3.761], [3.221, 8.52, 3.618], [9.58, 10.326, 2.59], [10.607, 9.017, 7.166], [7.746, 1.774, 1.632], [6.575, 4.884, 4.711], [5.352, 0.231, 1.32], [6.26, 4.953, 7.282], [4.739, 5.952, 2.528], [1.343, 10.642, 8.355], [8.218, 7.281, 9.465], [5.571, 7.567, 5.546], [1.102, 3.354, 4.627], [8.439, 6.82, 6.512], [1.648, 0.968, 2.907], [5.729, 2.341, 5.622], [9.172, 2.562, 10.61], [8.734, 2.969, 6.573], [10.608, 7.602, 2.464], [0.771, 3.967, 7.226], [1.973, 5.761, 9.242], [4.117, 2.949, 8.781], [4.866, 8.299, 0.684], [9.718, 4.821, 4.819], [4.918, 0.159, 9.549], [3.489, 4.426, 0.682], [10.513, 5.896, 10.686], [7.825, 9.433, 1.106], [9.089, 4.623, 2.027], [8.515, 10.923, 10.003]], "Zr": [[10.392, 3.641, 3.205], [1.327, 5.177, 0.117], [10.743, 2.482, 6.25], [7.628, 9.522, 3.16], [8.4, 2.73, 8.752], [10.904, 0.323, 3.684], [8.103, 4.838, 6.148], [4.163, 9.785, 1.989], [7.747, 3.662, 0.821], [1.765, 9.886, 10.263], [1.604, 7.851, 2.61], [4.889, 4.126, 6.029], [9.088, 0.544, 0.855], [2.734, 1.538, 4.609], [10.038, 10.346, 8.745], [1.15, 1.872, 0.777], [7.149, 8.433, 6.79], [4.695, 6.276, 0.519], [2.456, 3.907, 8.429], [6.896, 5.767, 9.15], [3.768, 7.219, 8.186], [6.042, 6.671, 3.834], [1.778, 5.161, 5.609], [1.422, 9.738, 6.482], [4.381, 9.36, 5.106], [3.039, 4.697, 2.728]]}}, "structure_relaxed_by_dft": {"cubic_cell_side_angstrom": 10.954, "positions_angstrom": {"La": [[7.857, 0.614, 6.105], [6.461, 9.641, 10.068], [8.935, 7.173, 0.897], [5.884, 1.897, 3.18], [4.661, 2.171, 10.881], [10.016, 7.492, 4.769], [10.399, 6.773, 8.447], [4.653, 1.012, 7.517]], "O": [[3.111, 2.865, 6.31], [3.167, 10.89, 5.966], [1.492, 5.962, 3.703], [8.148, 9.74, 7.875], [5.896, 3.496, 1.491], [5.752, 7.864, 8.276], [3.696, 5.117, 4.681], [5.68, 8.898, 3.323], [0.679, 6.645, 6.329], [2.63, 0.788, 0.193], [6.961, 1.522, 8.077], [4.783, 5.892, 9.513], [2.218, 9.328, 1.305], [2.403, 6.55, 1.277], [9.995, 1.251, 7.796], [1.095, 3.903, 1.833], [0.843, 0.786, 5.631], [0.052, 0.388, 10.802], [7.832, 7.303, 3.179], [8.68, 4.798, 8.284], [3.611, 2.84, 3.252], [6.922, 3.689, 9.86], [10.902, 8.862, 9.944], [6.812, 5.886, 0.36], [0.698, 9.364, 4.451], [9.78, 1.921, 4.462], [8.309, 9.16, 5.124], [3.067, 8.43, 6.604], [7.254, 0.301, 3.938], [1.444, 3.287, 10.134], [5.888, 10.105, 6.334], [3.328, 5.372, 7.122], [2.907, 8.443, 9.472], [10.437, 1.822, 2.045], [4.178, 0.126, 3.755], [3.249, 8.487, 3.628], [9.572, 10.339, 2.613], [10.587, 9.037, 7.158], [7.781, 1.817, 1.666], [6.563, 4.888, 4.718], [5.366, 0.233, 1.309], [6.249, 4.945, 7.282], [4.757, 5.915, 2.54], [1.347, 10.632, 8.363], [8.199, 7.271, 9.439], [5.572, 7.557, 5.553], [1.107, 3.35, 4.604], [8.444, 6.799, 6.511], [1.664, 0.963, 2.915], [5.683, 2.332, 5.605], [9.225, 2.619, 10.637], [8.71, 2.933, 6.592], [10.597, 7.644, 2.449], [0.751, 3.975, 7.213], [1.998, 5.797, 9.215], [4.111, 2.952, 8.777], [4.916, 8.274, 0.697], [9.738, 4.771, 4.865], [4.866, 0.146, 9.544], [3.488, 4.443, 0.674], [10.531, 5.907, 10.668], [7.869, 9.469, 1.074], [9.094, 4.638, 2.048], [8.474, 0.105, 9.971]], "Zr": [[10.396, 3.632, 3.195], [1.359, 5.212, 0.1], [10.724, 2.486, 6.237], [7.649, 9.514, 3.147], [8.399, 2.664, 8.771], [10.926, 0.311, 3.692], [8.099, 4.815, 6.158], [4.198, 9.763, 1.995], [7.752, 3.692, 0.821], [1.757, 9.899, 10.27], [1.603, 7.882, 2.633], [4.883, 4.146, 6.014], [9.077, 0.553, 0.872], [2.749, 1.544, 4.591], [10.012, 10.346, 8.763], [1.1, 1.91, 0.722], [7.137, 8.402, 6.813], [4.723, 6.253, 0.539], [2.456, 3.916, 8.391], [6.894, 5.731, 9.154], [3.744, 7.208, 8.215], [6.049, 6.682, 3.827], [1.756, 5.167, 5.596], [1.419, 9.737, 6.493], [4.38, 9.354, 5.123], [3.017, 4.7, 2.727]]}}, "run_times": ["melt and quench on the learned potential PET-MAD-S 1.6 (with VASP's single points, to correct its pressure), 6 runs (98 to 103 atoms): 4,768 to 8,440 s each on 4 vCPUs (AMD EPYC, Intel Xeon).", "r²SCAN+rVV10 relaxation in VASP, 6 runs (98 to 103 atoms): 435 to 1,956 s each on 16 vCPUs (AMD EPYC, Intel Xeon).", "r²SCAN response to a field in VASP, 4 runs (98 to 103 atoms): 1,866 to 3,493 s each on 16 vCPUs (AMD EPYC, Intel Xeon).", "r²SCAN+rVV10 force constants in VASP, 4 runs (98 to 103 atoms): 763 to 2,408 s each on 16 vCPUs (AMD EPYC, Intel Xeon).", "r²SCAN+rVV10 elastic constants in VASP, 6 runs (98 to 103 atoms): 1,542 to 2,430 s each on 16 vCPUs (AMD EPYC).", "HSE06 levels in VASP, 4 runs (98 to 103 atoms): 338 to 695 s each on 16 vCPUs (AMD EPYC).", "r²SCAN optical spectrum in VASP, 4 runs (98 to 103 atoms): 948 to 1,513 s each on 16 vCPUs (AMD EPYC, Intel Xeon)."]}